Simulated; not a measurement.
{"formula": "LiBaSF", "space_group": "P4/nmm", "property": "spin–orbit splittings at the band edges", "method": {"name": "r²SCAN with spin–orbit coupling", "program": "dft", "known_error": "In our tests on 11 semiconductors with no atom heavier than tellurium, r²SCAN's split-off energies were typically 5% under the measured ones (in Carrier and Wei, arXiv:cond-mat/0403409), while its gaps are usually too narrow, and its spin splittings have had only one test against measurement (Sakano et al., arXiv:1205.3005)."}, "notes": ["The bands, and so the gap, were made self-consistent with spin–orbit coupling, with no atom moved.", "The crystal has an inversion, which with time reversal keeps every level twofold, so no band's spins are split.", "The remaining notes are on the crystal's structure and ground state.", "The gap in r²SCAN is typically 20 to 30% too narrow, by our tests."], "structure": {"origin_choice": 2, "cell": {"a": 4.177, "c": 9.135}, "sites": [["Li", "2a", 0.75, 0.25, 0], ["Ba", "2c", 0.25, 0.25, 0.3264], ["S", "2c", 0.25, 0.25, 0.8521], ["F", "2b", 0.75, 0.25, 0.5]], "relaxed_in": "r²SCAN", "starting_structure": "a calculated one from the Alexandria database"}, "values": {"r²SCAN_gap_without_the_coupling_eV": 4.08, "r²SCAN_gap_with_the_coupling_eV": 4.04, "valence_top_at": "Γ", "conduction_bottom_at": "Γ", "valence_split_off_energy_eV": 0.12, "valence_spin_splitting_meV": 0, "valence_spin_splitting_coefficient_α_eV_Å": 0, "conduction_spin_splitting_meV": 0, "conduction_spin_splitting_coefficient_α_eV_Å": 0}, "ground_state": {"method": "r²SCAN", "program": "dft", "energy_above_hull_meV_per_atom": 36, "magnetic_order": "none"}, "notes_on_the_results": {"notes": ["Without the coupling, the valence edge at Γ has three levels within 220 meV. With it, the second pair of levels there lies 67 meV lower than the first, and the third 273 meV lower. That fits one threefold level which the crystal field has split, with a split-off energy of 116 meV, though the levels' orbitals weren't examined.", "Without the coupling, the conduction edge isn't a threefold level that lies clear of the other bands, so it gets no split-off energy."]}, "run_times": {"this_property": ["r²SCAN+SOC single point with band energies (8 atoms, 64 k-points, with a search for the band edges over many further k-points): 11 s on 16 vCPUs (Intel Xeon)."]}}